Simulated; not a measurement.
{"formula": "KReBr6", "space_group": "C2/c", "property": "orbital make-up of the electronic states", "method": {"name": "r²SCAN+rVV10, with Löwdin's projections of the states", "program": "our DFT code", "known_error": "In our tests on 61 crystals, our DFT code and VASP agreed within 0.05 eV on a centre and 1 point on a share nine times in ten, but another choice of orbitals often changes a share by 10 to 60% of itself, and typically moves a centre by 0.1 eV, or by 0.3 for an early metal's d and 0.7 for a metal's p."}, "notes": ["Our DFT code projects the states on free atoms' orbitals, made orthogonal by Löwdin's method, and our own script averages over energy, so counts and shares are approximate.", "A shell's centre is the mean energy of the middle 80% of its filled states, over all its element's atoms, and its marks are the means around their 10% and 90% points. Its count includes its share of the bonds, so a formally empty shell has one too.", "Energies are from the Fermi level, and states are counted down to −12 eV, or −17 for K 3p and Br 4p. A shell may have gaps between its marks, so its centre is a mean and needn't be a level. Weight in a distant band can pull a mark far out, and the centre too.", "Densities of states are of both spins, and are converged to about 5%, except beside narrow peaks and in dips. Those at the Fermi level are averaged over about 0.1 eV, so beside a steep edge they take in its tail.", "The empty d shell of K isn't projected on, though those of Ca, Sr and Ba are. So the other atoms' figures take in part of that weight, and can read up to about a fifth higher than they would beside one of those three.", "The rest of the states lies in shells that aren't named, such as most elements' outer s, or in no orbital, as between the atoms. Most metals' empty p shells aren't projected on, so their neighbours' counts and shares take in part of that weight.", "These states are calculated without spin–orbit coupling, which would split Br 4p and Re 5d.", "The remaining notes are on the crystal's structure and ground state.", "Without a U, r²SCAN+rVV10 can turn an insulating oxide or halide with moments into a metal.", "The magnetic orders were compared without spin–orbit coupling, which is strong on Re, and can change which is lowest.", "r²SCAN+rVV10 can give a metal moments that are too large, or that the real one lacks, and can choose the wrong order."], "caution": "The crystal's structure or ground state is in some doubt; see the notes after the results.", "values": {"filled_shells": {"K 3p": {"electrons_per_atom": 6.0, "centre_eV": -12.52, "lower_mark_eV": -12.6, "upper_mark_eV": -12.5}, "Re 5d": {"electrons_per_atom": 5.1, "centre_eV": -3.35, "lower_mark_eV": -4.5, "upper_mark_eV": -0.3}, "Br 4p": {"electrons_per_atom": 5.3, "centre_eV": -2.26, "lower_mark_eV": -4.4, "upper_mark_eV": -0.8}}, "states_at_the_fermi_level_per_eV_per_atom": 0.35, "mean_states_per_eV_per_atom_in_ranges_from_the_fermi_level": {"−1.5 to 0 eV": 1.06, "−0.3 to 0 eV": 0.52, "0 to 0.3 eV": 0.33, "0 to 1.5 eV": 0.26}, "shares_at_the_fermi_level_percent": {"Br 4p": 56, "Re 5d": 43, "the rest": 1}, "states_at_the_fermi_level_per_eV_per_atom_of_its_element": {"Re 5d": 1.19, "Br 4p": 0.26}}, "structure": {"cell": {"a": 9.917, "b": 8.54, "c": 11.557, "beta": 96.76}, "sites": [["K", "4e", 0, 0.5102, 0.25], ["Re", "4c", 0.25, 0.25, 0], ["Br", "8f", 0.0207, 0.1689, 0.9174], ["Br", "8f", 0.1788, 0.4717, 0.5082], ["Br", "8f", 0.1887, 0.2009, 0.2013]], "relaxed_in": "r²SCAN+rVV10", "starting_structure": "a calculated one from the Alexandria database"}, "ground_state": {"method": "r²SCAN+rVV10", "program": "our DFT code", "energy_above_hull_meV_per_atom": 16, "magnetic_order": "ferromagnetic", "kind_of_order_is_decided_in_this_method": false}, "notes_on_the_results": {"notes": ["Within 1.5 eV of the Fermi level the density of states, per eV and atom and averaged over about 0.1 eV, is highest (1.82) at −0.90 eV. It stays above half of that from −2.08 to −0.63 eV, which reaches beyond those 1.5 eV. Unaveraged, it is under 0.002, as in a gap or a very light band, from about +0.48 to +0.88 eV.", "The remaining notes are on the crystal's structure and ground state.", "The magnetic order is undecided, since the lowest states are too close to rank with confidence."]}, "run_times": {"this_property": ["Our DFT code, r²SCAN+rVV10 single point with density of states (16 atoms, 108 k-points, 600-point k-mesh for the density of states, spin-polarised): 1.8 min on 16 vCPUs (AMD EPYC)."]}}